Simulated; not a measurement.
{"formula": "Zn4OS3", "space_group": "P-43m", "property": "Seebeck coefficient against doping and temperature", "of": {"carriers": "electrons"}, "method": {"name": "Boltzmann equation at a constant relaxation time, on r²SCAN's bands with spin–orbit coupling", "program": "The DFT code and BoltzTraP2 26.3.1", "known_error": "In our only tests with gaps over 1 eV in r²SCAN, on three oxides and TiCoSb, whose gaps reach 2.2 eV, it fell short of all 14 measured coefficients, typically by a third."}, "notes": ["BoltzTraP2 interpolated the bands from 84 k-points that symmetry leaves distinct, and misses further points near the edges by about 3 meV.", "Each mass is that of one parabolic band with as many electrons and the same conductivity or Seebeck coefficient.", "While one sign of carrier conducts, the coefficient depends on how the relaxation time changes with energy, and not on its length. The second set of values has scattering in proportion to the density of states, which in doped crystals missed measurements by more, nearly always falling short, and sometimes had the wrong sign.", "Doping only moves the Fermi level in the static crystal's bands, which is crude at 10²¹ per cm³. Phonon drag and polarons are left out, and whether the crystal can be so doped or so heated isn't calculated.", "The remaining notes are on the crystal's structure and ground state.", "The gap of an oxide of Zn, Cd, In or tetravalent Sn in r²SCAN is often half the real one."], "caution": "Some of these results are doubtful; see the notes after them.", "structure": {"cell": {"a": 5.178}, "sites": [["Zn", "4e", 0.2276, 0.2276, 0.2276], ["O", "1a", 0, 0, 0], ["S", "3c", 0, 0.5, 0.5]], "relaxed_in": "r²SCAN", "starting_structure": "a calculated one from the Open Quantum Materials Database"}, "values": {"net_doping_per_cm3": [1e+18, 1e+19, 1e+20, 1e+21], "seebeck_coefficient_microvolt_per_K": {"300 K": [-289, -118, -32, null], "600 K": [-381, -194, -66, null], "900 K": [-439, -247, -101, null]}, "seebeck_coefficient_with_scattering_by_density_of_states_microvolt_per_K": {"300 K": [-237, -79, -13, null], "600 K": [-325, -142, -26, null], "900 K": [-377, -187, -41, null]}, "conductivity_over_relaxation_time_1e18_per_ohm_m_s": {"300 K": [0.13, 1.3, 10, null], "600 K": [0.12, 1.2, 9.9, null], "900 K": [0.12, 1.1, 9.6, null]}, "undoped_seebeck_coefficient_microvolt_per_K": {"900 K": -518}, "undoped_seebeck_coefficient_with_scattering_by_density_of_states_microvolt_per_K": {"900 K": -828}, "undoped_conductivity_over_relaxation_time_1e18_per_ohm_m_s": {"900 K": 0.00067}, "undoped_carriers_of_each_sign_per_cm3": {"900 K": 4800000000000000.0}, "fermi_level_above_the_conduction_band_bottom_eV": {"300 K": [-0.02, 0.07, 0.33, null], "600 K": [-0.1, 0.04, 0.32, null], "900 K": [-0.2, 0.0, 0.3, null]}, "conductivity_mass_in_electron_masses": {"300 K": [0.21, 0.22, 0.28, null], "600 K": [0.23, 0.23, 0.29, null], "900 K": [0.24, 0.25, 0.29, null]}, "seebeck_mass_in_electron_masses": {"300 K": [0.2, 0.2, 0.23, null], "600 K": [0.21, 0.21, 0.24, null], "900 K": [0.22, 0.22, 0.26, null]}, "highest_power_factor_over_relaxation_time_1e10_W_per_m_K2_s": {"300 K": 1.8, "600 K": 5.3, "900 K": 12}, "doping_at_that_power_factor_per_cm3": {"300 K": 8e+18, "600 K": 2e+20, "900 K": 2e+20}, "seebeck_coefficient_at_that_power_factor_microvolt_per_K": {"300 K": -132, "600 K": -52, "900 K": -77}, "with_a_coefficient_of_at_least_100_microvolt_per_K": {"highest_power_factor_over_relaxation_time_1e10_W_per_m_K2_s": {"600 K": 4.9, "900 K": 9.8}, "doping_at_that_power_factor_per_cm3": {"600 K": 2e+19, "900 K": 1e+20}, "seebeck_coefficient_at_that_power_factor_microvolt_per_K": {"600 K": -133, "900 K": -101}}, "gap_of_these_bands_eV": 1.52}, "ground_state": {"method": "r²SCAN", "program": "dft", "energy_above_hull_meV_per_atom": 79, "magnetic_order": "none"}, "notes_on_the_results": {"notes": ["The bands have a gap of 1.52 eV, against a gap of 1.54 eV without spin–orbit coupling.", "Within 0.3 eV of their bottom, the conduction bands have minima at Γ (one valley).", "The undoped values hang on the gap, and the coefficient above all on the assumption that electrons and holes have the same relaxation time. At 900 K they hold only for a perfect crystal, since a real one's defects can outnumber so few carriers. At 900 K the coefficient can be tens of μV/K off, since the sums count no state over 18 kT from the Fermi level. At 300 and 600 K the gap is too wide for the sums to give them.", "A null Seebeck coefficient at one doping is where the Fermi level would lie over 0.5 eV beyond the gap, which wasn't calculated.", "The highest power factor is sought among the dopings of 10¹⁷ to 10²¹ per cm³ that give the coefficient the carriers' own sign, and leave the Fermi level within 0.5 eV of the gap. At 600 and 900 K it is still rising at one of those limits. At 600 and 900 K its coefficient is under 100 μV/K in size, so the carriers' own conduction of heat would leave a poor thermoelectric."]}, "run_times": {"this_property": ["r²SCAN+SOC single point with band energies, 2 runs (8 atoms, 5×5×5 k-mesh): 13 s (bands at 20 k-points) and 17 s (bands at 22 k-points) on 4 vCPUs (AMD EPYC).", "r²SCAN+SOC single point with band energies (8 atoms, 5×5×5 k-mesh, bands at 66 k-points): 12 s on 16 vCPUs (Intel Xeon).", "BoltzTraP2, band interpolation and Boltzmann transport (8 atoms, 12 bands, 84 irreducible k-points): 6 s on 4 vCPUs (Intel Xeon).", "BoltzTraP2, band interpolation and search for valleys (8 atoms, 12 bands, 84 irreducible k-points): 3 s on 4 vCPUs (Intel Xeon).", "Together these used 5.8 vCPU-minutes."]}}